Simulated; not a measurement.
{"formula": "CdIn2O4", "space_group": "Fd-3m", "property": "relaxed structure and ground state", "method": {"name": "RPBE", "program": "dft", "in_general": "The crystal is relaxed with density functional theory in a plane-wave PAW code, using RPBE, a GGA functional, with spin. DFT starts from a learned potential's guess (PET-MAD or PET-OMat) where that lies near the starting structure, and from the starting structure too where the guess goes far. A few collinear magnetic orders are tried wherever a moment survives, and the relaxation keeps the starting symmetry unless such an order lowers it. All this is at 0 K, for perfectly ordered crystals, without zero-point energy, spin–orbit coupling, a Hubbard U or long-range dispersion forces.", "caveats": ["It is calculated as a normal spinel, with all the Cd on the tetrahedral sites. Real samples can be partly inverted."]}, "values": {"volume_Å3_per_atom": 14.88, "density_g_per_cm3": 6.47, "formation_energy_eV_per_atom": -1.302, "band_gap_eV": 0.92, "least_direct_gap_eV": 0.98, "magnetic_order": "none"}, "structure": {"origin_choice": 2, "cell": {"a": 9.409}, "sites": [["Cd", "8a", 0.125, 0.125, 0.125], ["In", "16d", 0.5, 0.5, 0.5], ["O", "32e", 0.2633, 0.2633, 0.2633]], "relaxed_in": "RPBE", "starting_structure": "a measured one from the Crystallography Open Database", "before_relaxation": {"space_group": "Fd-3m", "origin_choice": 2, "cell": {"a": 9.166}, "sites": [["Cd", "8a", 0.125, 0.125, 0.125], ["In", "16d", 0.5, 0.5, 0.5], ["O", "32e", 0.26, 0.26, 0.26]]}}, "measured": ["Measured at an unlisted temperature: a = 9.166 Å (Zeitschrift für Kristallographie 140, 410, 1974; COD 8104161). The relaxed volume is 8.2% larger. In the measured cell, the relaxed fractional coordinates put every atom within 0.06 Å of its measured place."], "notes_on_the_results": {"notes": ["Relaxed CdIn₂O₄: space group Fd-3m, 14 atoms in the primitive cell, 14.88 Å³ per atom, 6.47 g/cm³", "Neighbours: Cd has 4 O at 2.25 Å [CdO₄ tetrahedron]. In has 6 O at 2.23 Å [InO₆ octahedron, angles 83 to 97°]. O has 3 In at 2.23 Å and 1 Cd at 2.25 Å. The shortest In–In distance is 3.33 Å and Cd–In 3.90 Å.", "Formation energy: −1.302 eV per atom, from hcp Cd (space group P6_3/mmc), tetragonal In (space group I4/mmm) and O₂ molecules.", "Magnetism: no moments survive from a start with parallel spins.", "Band gap (RPBE): 0.92 eV, indirect, from L to Γ. The least direct gap is 0.98 eV, at Γ."]}, "run_times": {"this_calculation": ["RPBE single point, 2 runs (14 atoms): 9 s (4×4×4 k-mesh, spin-polarised) and 9 s (6×6×6 k-mesh) on 4 vCPUs (Intel Xeon).", "RPBE relaxation, 2 runs (14 atoms): 4 s (5×5×5 k-mesh, 2 steps) and 6 s (4×4×4 k-mesh, 5 steps) on 4 vCPUs (AMD EPYC).", "RPBE single point with band energies, 2 runs (14 atoms, 5×5×5 k-mesh): 10 s (bands at 16 k-points) and 12 s (bands at 30 k-points) on 4 vCPUs (Intel Xeon).", "Together these used 3.3 vCPU-minutes."]}}